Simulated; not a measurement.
{"formula": "K2MoO4", "space_group": "C2/m", "property": "Bader charges", "method": {"name": "r²SCAN, with Bader's analysis of the density", "program": "our DFT code", "known_error": "In our tests on over 100 crystals, our DFT code's and VASP's mean charges of an element differed by 0.01 e in the median, and by about 0.3 e at most, in perchlorates, where our DFT code's match a calculation with all the electrons."}, "notes": ["A Bader charge is not an oxidation state: in a salt it's usually smaller, and in an alloy it also counts how the atoms share the space.", "Our own script averages the atoms' charges, and gives any maximum of the density on a bond between two like atoms of a non-metal or metalloid to those atoms.", "The remaining notes are on the crystal's structure and ground state.", "In a wide-gap oxide of Ti, V, Nb, Ta, Mo or W, the gap in r²SCAN is typically 0 to 15% below the measured edge of absorption, by our tests."], "structure": {"cell": {"a": 12.344, "b": 6.052, "c": 7.513, "beta": 115.57}, "sites": [["K", "4i", 0.01, 0, 0.2352], ["K", "4i", 0.3443, 0, 0.2521], ["Mo", "4i", 0.3246, 0, 0.7751], ["O", "4i", 0.1682, 0, 0.6188], ["O", "4i", 0.4122, 0, 0.6405], ["O", "8j", 0.1422, 0.2616, 0.0746]], "relaxed_in": "r²SCAN", "starting_structure": "a measured one from the Crystallography Open Database"}, "values": {"mean_charges_e": {"K": 0.88, "Mo": 2.66, "O": -1.1}, "mean_basin_volumes_Å3": {"K": 19.7, "Mo": 11.5, "O": 18.8}}, "ground_state": {"method": "r²SCAN", "program": "our DFT code", "energy_above_hull_meV_per_atom": 0, "magnetic_order": "none"}, "run_times": {"this_property": ["Our DFT code, r²SCAN single point with Bader charges (14 atoms, 180 k-points): 7 s on 16 vCPUs (AMD EPYC)."]}}